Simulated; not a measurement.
{"formula": "RhAu2In2Bi2", "space_group": "C2/m", "property": "relaxed structure and formation energy", "method": {"name": "r²SCAN", "program": "dft", "known_error": "On compounds other than oxides and halides in our tests, it missed measured formation enthalpies by 0.06 eV per atom and volumes by 1.6% on average. Its competing phases and elements may have used any of our builds. Put on one zero, their energies agreed within 0.13 meV per atom in nine of ten, but about one magnetic run in fifty ended in another state."}, "notes": ["A learned potential took the relaxation's first steps, and DFT finished it. No distortion of lower symmetry was looked for, except any that an order of spins or orbitals brings, so the crystal may be unstable against one.", "The values with spin–orbit coupling rest on a further run, with no atom moved. All the others leave it out. In our tests on four compounds of Pb, formation energies lay 0.12 eV per atom below measured enthalpies on average without the coupling, and 0.03 below with it.", "The hull is built from a list of measured and predicted phases of these elements, in the same method. Most of those were relaxed by a learned potential and then loosely by DFT, which in a few left the potential's cell as it was.", "In our tests the cohesive energies of 22 transition metals missed by 0.4 eV per atom on average, and a compound carries its elements' errors in proportion.", "Without spin–orbit coupling, which lowers free atoms of Tl, Pb, Bi and Po, the cohesive energy is too high.", "The states at the Fermi level are averaged over about 0.1 eV.", "Our list of phases has no other structure of this formula, so none was compared."], "values": {"formation_energy_eV_per_atom": -0.209, "energy_above_hull_meV_per_atom": 46, "cohesive_energy_eV_per_atom": 3.3, "band_gap_eV": 0.0, "states_at_fermi_level_per_eV_per_atom": 0.37, "unenhanced_sommerfeld_coefficient_mJ_per_K2_per_mol_of_atoms": 0.87, "density_g_per_cm3": 11.35, "volume_Å3_per_atom": 23.93, "magnetic_order": "none", "formation_energy_with_spin_orbit_eV_per_atom": -0.187, "band_gap_with_spin_orbit_eV": 0.0, "states_at_fermi_level_with_spin_orbit_per_eV_per_atom": 0.41, "dimensions_of_bonding": 3, "is_polar": false, "nearest_neighbours_Å": {"Rh–In": 2.71, "Rh–Bi": 2.74, "Au–In": 2.81}, "neighbours": {"Rh": "4 In at 2.71 Å, 2 Bi at 2.74 Å and 2 Au at 2.87 Å", "Au": "3 In (1 at 2.81 and 2 at 2.83 Å), 1 Rh at 2.87 Å and 3 Bi (2 at 2.88 and 1 at 2.98 Å)", "In": "2 Rh at 2.71 Å and 3 Au (1 at 2.81 and 2 at 2.83 Å)", "Bi": "1 Rh at 2.74 Å, 3 Au (2 at 2.88 and 1 at 2.98 Å) and 1 Bi at 3.16 Å"}, "shortest_distances_of_other_pairs_Å": {"In–In": 3.4, "In–Bi": 3.57, "Au–Au": 3.97}, "lowest_mixture_of_other_formulas": [{"formula": "AuIn", "space_group": "Cmcm", "share_of_atoms": 0.571, "formation_energy_eV_per_atom": -0.28, "structure_is_from": "our own calculations"}, {"formula": "RhBi2", "space_group": "P2_1/c", "share_of_atoms": 0.429, "formation_energy_eV_per_atom": -0.22, "structure_is_from": "the Materials Project"}], "energy_above_that_mixture_meV_per_atom": 46}, "structure": {"cell": {"a": 13.425, "b": 4.223, "c": 6.884, "beta": 120.86}, "sites": [["Rh", "2a", 0, 0, 0], ["Au", "4i", 0.2494, 0, 0.2438], ["In", "4i", 0.3864, 0, 0.0437], ["Bi", "4i", 0.1066, 0, 0.4627]], "relaxed_in": "r²SCAN", "before_relaxation": {"source": "a calculated one from the Alexandria database", "space_group": "C2/m", "cell": {"a": 13.566, "b": 4.244, "c": 6.966, "beta": 120.8}, "sites": [["Rh", "2a", 0, 0, 0], ["Au", "4i", 0.2484, 0, 0.2455], ["In", "4i", 0.3878, 0, 0.0508], ["Bi", "4i", 0.1063, 0, 0.4609]]}}, "notes_on_the_results": {"notes": ["The formation energy is relative to fcc Rh, fcc Au, tetragonal In and rhombohedral Bi.", "No lower state came from starting with parallel or opposed spins."]}, "run_times": {"relaxation_and_ground_state": ["The learned potential PET-MAD, first guess at the structure, which DFT may not use (7 atoms): 11 s on 4 vCPUs (Intel Xeon).", "r²SCAN single point, 9 runs (7 atoms): from 11 s (240 k-points, light settings) to 21 s (200 k-points, spin-polarised, light settings) on 4 vCPUs (AMD EPYC), summing to 2.3 min.", "r²SCAN single point, 5 runs: from 11 s (7 atoms, 560 k-points) to 20 s (14 atoms, 120 k-points, spin-polarised, light settings) on 16 vCPUs (AMD EPYC), summing to 75 s.", "r²SCAN relaxation (7 atoms, 240 k-points, 7 steps): 18 s on 16 vCPUs (AMD EPYC).", "r²SCAN single point with band energies (7 atoms, 288 k-points, bands at 372 k-points): 15 s on 16 vCPUs (AMD EPYC).", "r²SCAN single point with density of states (7 atoms, 135 k-points, 1,080-point k-mesh for the density of states): 9 s on 16 vCPUs (AMD EPYC).", "r²SCAN+SOC single point with density of states (7 atoms, 135 k-points, 1,080-point k-mesh for the density of states): 36 s on 16 vCPUs (AMD EPYC).", "Together these used 51 vCPU-minutes."]}}